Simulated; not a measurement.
{"material": "GaSe-type AlSe on HfSe₂, antiparallel", "series": ["One layer on HfSe₂, antiparallel, on a common lattice: the upper layer changes", "GaSe-type AlSe on one layer, antiparallel, on a common lattice: the lower layer changes"], "method": "Plane-wave PAW DFT in VASP, with static nuclei and a dipole correction, for a free-standing stack. It's relaxed in r²SCAN+rVV10 at 380 eV and 12×12 k-points, and again in each of rev-vdW-DF2, optB86b-vdW and LDA, on that method's own lattice. The layers are strained to one lattice, at which their tensions cancel, so there is no moiré. HSE06-D3(BJ) gives single points on the r²SCAN+rVV10 structures, at 350 eV and 9×9 k-points. Levels are generalised Kohn–Sham ones, on the mesh and the lines of symmetry, or for HSE06 on its mesh and at the main method's edges and valleys. Spin–orbit coupling is left out unless it's named, and starts with spin were tried in r²SCAN+rVV10. Each layer's type of structure is assumed, and it may never have been made in that form. The whole upper layer is shifted along the cell's long diagonal, and at each shift only its mean place in the plane is held. Each stacking keeps its symmetry, which in the hollows is threefold. Barriers and stresses are read from a Fourier series through those energies and slopes. Real bilayers switch by moving their walls, so the barrier gives no coercive field. The FFT grids are set by hand, so that compared runs share them, and VASP warns wherever one is under its accurate size.", "definitions": "In the eclipsed stacking the facing anions lie over each other, and the hollow ones are a third and two thirds of the cell's long diagonal from it. A stacking's letters are its planes' sites from the bottom, with capitals for the anions and a space between layers. Two layers are parallel if the sites run the same way from the first plane of each to its second. The binding energy is against the layers alone on the same lattice, per area of one interface, and a spacing is between the facing planes of atoms. The potential's step is the electrostatic potential in the vacuum above less that below, and so is positive where the dipole points up. An electron's vacuum level is that much higher below than above. The polarisation is the dipole per area, which is ε₀ times the step. The moved electrons are those that cross the middle of a gap as the layers are put together.", "known_errors": ["Against measurements, r²SCAN+rVV10's mean absolute error, as a share of their mean, is 16% for the steps of BN's and four dichalcogenides' parallel stacks of 2 to 6 layers (chiefly Wang et al., arXiv:2108.07659, and Cao et al., arXiv:2407.20303; 14 values, mostly too low; 18% in changes between like cases, with 13 of 16 the right way; mark met); 2.8% for a BN bilayer's steps up to 1.7 GPa (arXiv:2609.30491; 5 values, mostly too high; 13% in changes between like cases, with 10 of 10 the right way; mark met); 6% for the splittings at K between the layers of WSe₂ (2 values; 36% in changes between like cases, with 1 of 1 the right way; mark met); 7% for bilayers' shear modes (10 values, mostly too low; 29% in changes between like cases, with 4 of 4 the right way; mark met); 6% for their breathing modes (7 values, mostly too low; 48% in changes between like cases, with 5 of 5 the right way; mark met); 51% for a shear wall's width in WS₂ (Weston et al., arXiv:1911.12664, who don't define it; 1 value, too high; mark missed); 0.3% for hexagonal layers' lattice constants, against their bulk crystals' (11 values, mostly too high; 2.2% in changes between like cases, with 53 of 53 the right way; mark met); 1.6% for the distances between layers' middles, against their bulk crystals' (13 values, mostly too high; 3.4% in changes between like cases, with 67 of 67 the right way; mark met). The marks are our own, and were set beforehand.", "Barriers and binding energies weren't checked against measurements. In an early sample of these bilayers, the bridge's energy differs from the RPA's by 6% (40 cases, and 30% at worst) in r²SCAN+rVV10, and by 77% (40 cases, mostly above, and 124% at worst) in HSE06-D3(BJ). Neither the RPA nor HSE06-D3(BJ) has its own spacings, on which that energy depends steeply.", "The LDA has no long-range dispersion. Its binding energies in an early sample of bilayers differ from r²SCAN+rVV10's by 34% (144 cases, mostly below, and 50% at worst).", "In an early sample, Quantum ESPRESSO differs from VASP by 7% (47 cases, mostly below, and at worst −9.9 against +1.9 mV) in the step, and 11% (56 cases, mostly below, and 18% at worst) in the bridge's energy. Each such percentage is the sum of the differences' sizes over the sum of the values'. A later case can differ by more than the sample's worst.", "A Janus layer's own step differs between the codes through Quantum ESPRESSO's potentials, which were made for PBE. In one MoSSe layer its step is 11% under VASP's with PseudoDojo's and 5% over with SG15's, while harder potentials move VASP's by under 2%.", "Band edges and gaps weren't checked against measurements. These methods' gaps, HSE06's included, are usually under a free layer's quasiparticle gap."], "layers_from_the_bottom": [{"layer": "HfSe₂", "structure": "octahedral (T)", "r²SCAN+rVV10": {"own_lattice_constant_A": 3.748, "strain_percent": -0.1, "size_of_its_own_step_V": 0.0}}, {"layer": "GaSe-type AlSe", "structure": "of GaSe's type", "r²SCAN+rVV10": {"own_lattice_constant_A": 3.741, "strain_percent": 0.09, "size_of_its_own_step_V": 0.0}}], "symmetry": "The two hollow stackings aren't related by symmetry, so they can differ in energy, and their dipoles needn't be opposite.", "lattice_constant_A": {"r²SCAN+rVV10": 3.745, "rev-vdW-DF2": 3.745, "optB86b-vdW": 3.74, "LDA": 3.685}, "binding_energy_in_the_lower_hollow_meV_per_A2": {"r²SCAN+rVV10": 15.84, "LDA": 10.98}, "stackings": {"first hollow": {"sites": "AbC AccA", "spacing_A": {"r²SCAN+rVV10": 3.251, "rev-vdW-DF2": 3.148, "optB86b-vdW": 3.156, "LDA": 3.013}, "potential's_step_mV": {"r²SCAN+rVV10": 74.7, "rev-vdW-DF2": 86.1, "optB86b-vdW": 85.6, "LDA": 123.3, "HSE06-D3(BJ)": 43.3}, "upward_force_left_on_the_upper_layer_eV_per_A_per_cell": {"HSE06-D3(BJ)": -0.103}, "electrons_moved_up_1e12_per_cm2": {"r²SCAN+rVV10": [-1.76]}, "shear_mode_of_rigid_layers_per_cm": {"r²SCAN+rVV10": 14.2, "optB86b-vdW": 14.9, "LDA": 16.0}, "breathing_mode_of_rigid_layers_per_cm": {"r²SCAN+rVV10": 28.5, "rev-vdW-DF2": 30.0, "optB86b-vdW": 29.7, "LDA": 31.5}, "gap_eV": {"r²SCAN+rVV10": 0.913, "rev-vdW-DF2": 0.524, "optB86b-vdW": 0.517, "LDA": 0.317, "HSE06": 1.262}, "valence_and_conduction_edges_against_the_vacuum_above_eV": {"r²SCAN+rVV10": [-5.829, -4.916], "rev-vdW-DF2": [-5.625, -5.101], "optB86b-vdW": [-5.578, -5.061], "LDA": [-5.496, -5.179], "HSE06": [-6.051, -4.789]}, "their_places": {"r²SCAN+rVV10": ["Γ, with 100% and 0% on the layers from the bottom", "M, with 99% and 1% on the layers from the bottom"], "rev-vdW-DF2 with spin–orbit coupling": ["Γ, with 100% and 0% on the layers from the bottom", "M, with 99% and 1% on the layers from the bottom"], "HSE06": ["Γ, with 100% and 0% on the layers from the bottom", "M, with 100% and 0% on the layers from the bottom"]}}, "second hollow": {"sites": "AbC BaaB", "energy_over_the_first_hollow_meV_per_cell": {"r²SCAN+rVV10": 11.44, "LDA": 20.69, "HSE06-D3(BJ)": 14.71}, "spacing_A": {"r²SCAN+rVV10": 3.306, "rev-vdW-DF2": 3.221, "optB86b-vdW": 3.227, "LDA": 3.115}, "potential's_step_mV": {"r²SCAN+rVV10": 8.6, "rev-vdW-DF2": -0.6, "optB86b-vdW": 0.5, "LDA": 8.6, "HSE06-D3(BJ)": -12.0}, "upward_force_left_on_the_upper_layer_eV_per_A_per_cell": {"HSE06-D3(BJ)": -0.096}, "electrons_moved_up_1e12_per_cm2": {"r²SCAN+rVV10": [-0.07]}, "shear_mode_of_rigid_layers_per_cm": {"r²SCAN+rVV10": 11.6, "optB86b-vdW": 11.7, "LDA": 10.9}, "breathing_mode_of_rigid_layers_per_cm": {"r²SCAN+rVV10": 27.6, "rev-vdW-DF2": 28.3, "optB86b-vdW": 28.2, "LDA": 28.3}, "gap_eV": {"r²SCAN+rVV10": 0.911, "rev-vdW-DF2": 0.522, "optB86b-vdW": 0.515, "LDA": 0.315, "HSE06": 1.261}, "valence_and_conduction_edges_against_the_vacuum_above_eV": {"r²SCAN+rVV10": [-5.883, -4.972], "rev-vdW-DF2": [-5.695, -5.174], "optB86b-vdW": [-5.648, -5.133], "LDA": [-5.586, -5.272], "HSE06": [-6.096, -4.835]}, "their_places": {"r²SCAN+rVV10": ["Γ, with 100% and 0% on the layers from the bottom", "M, with 100% and 0% on the layers from the bottom"], "rev-vdW-DF2 with spin–orbit coupling": ["Γ, with 100% and 0% on the layers from the bottom", "M, with 100% and 0% on the layers from the bottom"], "HSE06": ["Γ, with 100% and 0% on the layers from the bottom", "M, with 100% and 0% on the layers from the bottom"]}}, "bridge": {"sites": "midway between the hollows", "energy_over_the_first_hollow_meV_per_cell": {"r²SCAN+rVV10": 18.3, "LDA": 23.14, "HSE06-D3(BJ)": 27.52}, "spacing_A": {"r²SCAN+rVV10": 3.378, "LDA": 3.162}, "potential's_step_mV": {"r²SCAN+rVV10": 61.5, "LDA": 96.9, "HSE06-D3(BJ)": 33.4}, "upward_force_left_on_the_upper_layer_eV_per_A_per_cell": {"HSE06-D3(BJ)": -0.097}}, "eclipsed": {"sites": "AbC CbbC", "energy_over_the_first_hollow_meV_per_cell": {"r²SCAN+rVV10": 69.6, "LDA": 65.69, "HSE06-D3(BJ)": 110.23}, "spacing_A": {"r²SCAN+rVV10": 3.851, "rev-vdW-DF2": 3.73, "optB86b-vdW": 3.729, "LDA": 3.646}, "potential's_step_mV": {"r²SCAN+rVV10": 116.7, "rev-vdW-DF2": 146.7, "optB86b-vdW": 143.4, "LDA": 191.0, "HSE06-D3(BJ)": 83.7}, "upward_force_left_on_the_upper_layer_eV_per_A_per_cell": {"HSE06-D3(BJ)": -0.089}}}, "sliding_between_the_hollows": {"change_in_the_step_from_the_first_to_the_second_mV": {"r²SCAN+rVV10": -66.1, "rev-vdW-DF2": -86.7, "optB86b-vdW": -85.1, "LDA": -114.7, "HSE06-D3(BJ)": -55.3}, "half_the_change_in_polarisation_pC_per_m": {"r²SCAN+rVV10": 0.293, "rev-vdW-DF2": 0.384, "optB86b-vdW": 0.377, "LDA": 0.508, "HSE06-D3(BJ)": 0.245}, "methods_agree_on_that_change's_sign": "yes", "methods_agree_on_the_lower_hollow": "yes", "barrier_from_the_lower_hollow_meV_per_cell": {"r²SCAN+rVV10": 18.9, "LDA": 25.19}, "barrier_from_the_lower_hollow_meV_per_A2": {"r²SCAN+rVV10": 1.556, "LDA": 2.142}, "barrier_from_the_higher_hollow_meV_per_cell": {"r²SCAN+rVV10": 7.46, "LDA": 4.5}, "largest_shear_stress_out_of_the_lower_hollow_MPa": {"r²SCAN+rVV10": 320.0, "LDA": 408.0}}, "r²SCAN+rVV10_along_the_long_diagonal": {"shift_from_the_eclipsed_stacking_A": [0.0, 1.081, 2.162, 2.702, 3.243, 3.783, 4.324, 5.405], "energy_meV_per_cell": [69.6, 43.53, 0.0, 9.15, 18.3, 16.61, 11.44, 45.63], "spacing_A": [3.851, 3.578, 3.251, 3.306, 3.378, 3.359, 3.306, 3.597], "potential's_step_mV": [116.7, 103.5, 74.7, 74.5, 61.5, 32.2, 8.6, 88.2]}, "r²SCAN+rVV10_structure_in_the_first_hollow": {"cell_A": [[3.2429, -1.8723, 0.0], [3.2429, 1.8723, 0.0], [0.0, 0.0, 26.0]], "fractional_positions": {"Se": "0.0000 0.0000 0.2833; 0.6667 0.6667 0.4034; 0.0000 0.0000 0.5284; 0.0000 0.0000 0.7156", "Hf": "0.3333 0.3333 0.3433", "Al": "0.6667 0.6667 0.5724; 0.6667 0.6667 0.6715"}}, "run_times": ["r²SCAN+rVV10 relaxation in VASP, 15 runs (3 to 7 atoms): 76 to 463 s each on 8 vCPUs (AMD EPYC, Intel Xeon).", "r²SCAN+rVV10 relaxation in VASP, 5 runs (7 atoms): 329 to 500 s each on 16 vCPUs (AMD EPYC, Intel Xeon).", "r²SCAN+rVV10 single point and bands in VASP, 2 runs (7 atoms): 144 to 197 s each on 16 vCPUs (AMD EPYC).", "r²SCAN+rVV10 single points in VASP, 2 runs (7 atoms): 509 to 514 s each on 8 vCPUs (AMD EPYC, Intel Xeon).", "rev-vdW-DF2 relaxation in VASP, 18 runs (3 to 7 atoms): 29 to 557 s each on 8 vCPUs (AMD EPYC, Intel Xeon).", "rev-vdW-DF2 single point and bands in VASP, 2 runs (7 atoms): 111 to 160 s each on 8 vCPUs (AMD EPYC).", "rev-vdW-DF2 single point and bands with spin–orbit coupling in VASP, 2 runs (7 atoms): 334 to 480 s each on 16 vCPUs (AMD EPYC, Intel Xeon).", "rev-vdW-DF2 single points in VASP, 2 runs (7 atoms): 205 to 252 s each on 8 vCPUs (AMD EPYC).", "optB86b-vdW relaxation in VASP, 18 runs (3 to 7 atoms): 23 to 798 s each on 8 vCPUs (AMD EPYC, Intel Xeon).", "optB86b-vdW single point and bands in VASP, 2 runs (7 atoms): 93 to 105 s each on 8 vCPUs (AMD EPYC).", "optB86b-vdW single points in VASP, 2 runs (7 atoms): 227 to 264 s each on 8 vCPUs (AMD EPYC).", "LDA relaxation in VASP, 18 runs (3 to 7 atoms): 21 to 531 s each on 8 vCPUs (AMD EPYC, Intel Xeon).", "LDA single point and bands in VASP, 2 runs (7 atoms): 130 to 156 s each on 8 vCPUs (AMD EPYC).", "LDA single points in VASP, 2 runs (7 atoms): 166 to 181 s each on 8 vCPUs (AMD EPYC, Intel Xeon).", "HSE06-D3(BJ) single point in VASP, 4 runs (7 atoms): 970 to 1,708 s each on 32 vCPUs (AMD EPYC).", "r²SCAN+rVV10 single points with spin in VASP, 2 runs (7 atoms): 277 to 278 s each on 8 vCPUs (AMD EPYC).", "r²SCAN+rVV10 single points of the layers, together and alone, in VASP, 2 runs (7 atoms): 207 to 235 s each on 8 vCPUs (AMD EPYC).", "r²SCAN+rVV10 relaxation in VASP (7 atoms): 231 s on 32 vCPUs (AMD EPYC)."]}